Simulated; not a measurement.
{"formula": "KCo2Cr3S8", "space_group": "C2/m", "property": "effective masses", "method": {"name": "r²SCAN without spin–orbit coupling or phonons, as the bare bands' conductivity masses, averaged over each edge's carriers at 300 K", "program": "The DFT code and BoltzTraP2 26.3.1"}, "notes": ["A carrier's mass is the harmonic mean over directions.", "The distance to the next band is the least at one k-point, among the states within 0.1 eV of the edge.", "The masses are averaged over magnetic domains.", "The moments are held in their order, which a real crystal may have lost at 300 K. Another order, even of nearly the same energy, can halve or double a heavy mass.", "The remaining notes are on the crystal's structure and ground state.", "r²SCAN can choose the wrong magnetic order, or give one to a crystal that really has none."], "caution": "Some of these results are doubtful; see the notes after them.", "values": {"electron_mass_mₑ": 3.6, "electron_masses_by_direction_mₑ": {"along b": 1.7, "at 18° from [10−1]": 6.0, "at 23° from [101]": 13}, "electron_density_of_states_mass_mₑ": 5.0, "effective_density_of_conduction_states_at_300_K_per_cm3": 2.8e+20, "distance_to_the_next_conduction_band_of_its_spin_eV": 0.03, "hole_mass_mₑ": 3.8, "hole_masses_by_direction_mₑ": {"at 9° from c": 3.0, "along b": 3.2, "at 9° from the normal to the bc plane": 6.8}, "hole_density_of_states_mass_mₑ": 5.9, "effective_density_of_valence_states_at_300_K_per_cm3": 3.6e+20, "distance_to_the_next_valence_band_of_its_spin_eV": 0.01}, "structure": {"cell": {"a": 17.839, "b": 3.385, "c": 8.34, "beta": 105.09}, "sites": [["K", "2a", 0, 0, 0], ["Co", "4i", 0.2057, 0, 0.8321], ["Cr", "2d", 0, 0.5, 0.5], ["Cr", "4i", 0.1579, 0, 0.4761], ["S", "4i", 0.0785, 0, 0.6625], ["S", "4i", 0.2608, 0, 0.3357], ["S", "4i", 0.32, 0, 0.0145], ["S", "4i", 0.4158, 0, 0.6836]], "relaxed_in": "r²SCAN", "starting_structure": "a calculated one, made by putting other elements into a structure from the Materials Project or the Crystallography Open Database and relaxing it with the learned potential PET-OMat"}, "ground_state": {"method": "r²SCAN", "program": "dft", "energy_above_hull_meV_per_atom": 26, "magnetic_order": "antiferromagnetic"}, "notes_on_the_results": {"notes": ["The gap of these bands, 0.98 eV, is well under HSE06's, 1.68, but HSE06 can overstate the gaps of such compounds, so either may be the nearer.", "The magnetic cell is twice as large as the crystal's primitive cell. That folds the bands, so the next band can be the same one, brought from another wavevector.", "A check of the slopes at some points suggests that the interpolation makes the electrons about 8% too heavy.", "The remaining notes are on the crystal's structure and ground state.", "In its magnetic order, a distortion shifts atoms by up to 0.05 Å, which is averaged out in the structure that is given.", "Without a U, the gap in r²SCAN of a compound with moments on an open d shell can be several times too narrow."], "on_the_method": {"known_error": "We have no test on magnets or on bands as narrow as its electrons' and holes', whose masses depend strongly on the functional, and whose real carriers often hop as small polarons."}}, "run_times": {"this_property": ["r²SCAN single point with band energies, 6 runs (28 atoms, 96 k-points, spin-polarised): from 53 s (bands at 1 k-point) to 5.4 min (bands at 320 k-points) on 16 vCPUs (Intel Xeon), summing to 22 min.", "BoltzTraP2, band interpolation and Boltzmann transport (28 atoms, 24 bands, 577 irreducible k-points): 10 s on 4 vCPUs (AMD EPYC).", "Together these used 5.8 vCPU-hours."]}}